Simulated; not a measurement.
{"formula": "ScHf5Co6", "space_group": "Cmmm", "property": "electric field gradients and quadrupole couplings", "method": {"name": "r²SCAN", "program": "dft", "known_error": "In our tests on 74 crystals, none a known magnet or with a U, 83 quadrupole couplings lay typically 10% from the measured ones, but small ones can be far off, and in four salts with nearly degenerate d orbitals Fe's Mössbauer splittings were mostly 1.6 to 3 times too large."}, "notes": ["The gradients are for atoms at rest. Vzz is the tensor's principal value of largest size. A coupling is the size of eQVzz/h, for the isotope's tabulated quadrupole moment Q (Stone, IAEA, INDC(NDS)-0833, 2021). A site's number counts its element's sites in the structure's order.", "Spin–orbit coupling is left out, which can move the gradients at and beside Hf. In our tests it moved some heavy elements' by next to nothing, and Bi's in Bi₂Se₃ by over half.", "The gradients are those of the magnetic state, whose order, uneven filling of the orbitals or slight distortion can give a site a gradient or an asymmetry that the structure's symmetry forbids. Where it makes a site's atoms differ, the largest is given. An NQR line leaves out the hyperfine field of that order, which would split it.", "The remaining notes are on the crystal's structure and ground state.", "r²SCAN can give a metal moments that are too large, or that the real one lacks, and can choose the wrong order."], "caution": "Some of these results are doubtful; see the notes after them.", "structure": {"cell": {"a": 4.476, "b": 13.429, "c": 6.326}, "sites": [["Sc", "2a", 0, 0, 0], ["Hf", "2d", 0, 0, 0.5], ["Hf", "4i", 0, 0.3343, 0], ["Hf", "4j", 0, 0.3339, 0.5], ["Co", "4l", 0, 0.5, 0.2549], ["Co", "8n", 0, 0.1687, 0.2515]], "relaxed_in": "r²SCAN", "starting_structure": "a calculated one from the Alexandria database"}, "values": {"sites": {"Sc": {"Vzz_1e21_V_per_m2": -0.14, "asymmetry": 0.22, "Vzz_axis": "along a", "isotope": "45Sc", "quadrupole_coupling_size_MHz": 0.721, "highest_NQR_line_MHz": 0.154}, "Hf1": {"Vzz_1e21_V_per_m2": 3.8, "asymmetry": 0.52, "isotope": "177Hf", "quadrupole_coupling_size_MHz": 309, "highest_NQR_line_MHz": 64.4}, "Hf2": {"Vzz_1e21_V_per_m2": -1.52, "asymmetry": 0.43, "isotope": "177Hf", "quadrupole_coupling_size_MHz": 124, "highest_NQR_line_MHz": 26.0}, "Hf3": {"Vzz_1e21_V_per_m2": 0.5, "asymmetry": 0.39, "isotope": "177Hf", "quadrupole_coupling_size_MHz": 40.7, "highest_NQR_line_MHz": 8.59}, "Co1": {"Vzz_1e21_V_per_m2": null}, "Co2": {"Vzz_1e21_V_per_m2": 0.24, "asymmetry": 0.29, "isotope": "59Co", "quadrupole_coupling_size_MHz": 2.46, "highest_NQR_line_MHz": 0.523}}}, "ground_state": {"method": "r²SCAN", "program": "dft", "energy_above_hull_meV_per_atom": 0, "magnetic_order": "ferromagnetic"}, "notes_on_the_results": {"notes": ["In 10²¹ V/m², Vzz comes out as −0.23 (asymmetry 0.58) at Co1. That isn't given as a value, since it changes much with the k-points.", "At Sc, a coarser mesh of k-points changes the gradient by 13%.", "At Hf1, Hf2, Hf3 and Co2, a coarser mesh of k-points may change the gradient by up to a quarter, or by 0.04 × 10²¹ V/m² where it is small."]}, "run_times": {"this_property": ["r²SCAN single point with electric field gradients, 2 runs (12 atoms, spin-polarised): 65 s (480 k-points) and 1.7 min (960 k-points) on 16 vCPUs (Intel Xeon)."]}}